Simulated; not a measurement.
{"formula": "Ag2AlCr2S6", "space_group": "C2/m", "property": "dielectric response", "method": {"name": "PBEsol+U (U = 2.8 eV on Cr) perturbation theory, at 0 K", "program": "dft", "known_error": "In our tests of PBEsol on magnetic insulators, nearly all with a U, the electronic permittivity was typically 17% above the measured one (17 crystals, whose mean errors ran from 5 to 40%), and the static one typically 15% off, mostly too high, and at worst by about 43% (19, many measured at room temperature)."}, "notes": ["HSE06, or a U, can also open a gap in a crystal that is really a metal, and an insulator's response then doesn't apply to it.", "The remaining notes are on the crystal's structure and ground state.", "r²SCAN can give a metal moments that are too large, or that the real one lacks, and can choose the wrong order."], "caution": "Some of these results are doubtful; see the notes after them.", "values": {"static_permittivity": null, "electronic_permittivity": null, "ionic_permittivity": null, "refractive_index": null, "principal_refractive_indices": null, "birefringence": null, "reflectance_below_the_gap": null, "electronic_polarisability_Å3_per_formula_unit": null, "static_permittivity_tensor": null, "electronic_permittivity_tensor": null, "born_charges_e": null, "infrared_active_frequencies_cm-1": null, "permittivity_that_each_adds": null, "other_optical_frequencies_cm-1": null, "highest_polar_longitudinal_frequency_cm-1": null}, "structure": {"cell": {"a": 6.083, "b": 10.142, "c": 7.535, "beta": 105.76}, "sites": [["Ag", "4g", 0, 0.1671, 0], ["Al", "2c", 0, 0, 0.5], ["Cr", "4h", 0, 0.3496, 0.5], ["S", "4i", 0.3915, 0, 0.6934], ["S", "8j", 0.1083, 0.1694, 0.3251]], "relaxed_in": "r²SCAN", "starting_structure": "a calculated one from the Alexandria database"}, "ground_state": {"method": "r²SCAN", "program": "dft", "energy_above_hull_meV_per_atom": 87, "magnetic_order": "antiferromagnetic", "kind_of_order_is_decided_in_this_method": false}, "notes_on_the_results": {"notes": ["No permittivity is given. In r²SCAN the gap is under 0.3 eV, so the crystal was relaxed again in PBEsol+U, with a U of 2.8 eV on Cr. These results are for that crystal, and the structure that is given is the one from which it began. The new cell is 1.2% smaller. In PBEsol+U the crystal has no gap, so it screens a steady field completely.", "The crystal has no gap in r²SCAN, and a separate run found one of 0.32 eV in HSE06.", "The remaining notes are on the crystal's structure and ground state.", "The magnetic order is undecided, since the lowest states are too close to rank with confidence.", "The ground state's bands, in r²SCAN, touch or overlap only slightly, and that functional can close a real gap."]}, "run_times": {"this_property": ["r²SCAN+U single point, 7 runs (22 atoms, spin-polarised): from 8 s (32 k-points) to 56 s (225 k-points) on 16 vCPUs (Intel Xeon), summing to 2.5 min.", "r²SCAN+U single point, 6 runs (22 atoms, 12 k-points, spin-polarised, light settings): 21 to 30 s each on 4 vCPUs (Intel Xeon), summing to 2.5 min.", "r²SCAN+U search for the lowest filling of the orbitals, 2 runs (22 atoms, 9 k-points, spin-polarised, light settings): 14 to 16 s each on 4 vCPUs (Intel Xeon).", "r²SCAN+U relaxation (22 atoms, 96 k-points, spin-polarised, 10 steps): 94 s on 16 vCPUs (Intel Xeon).", "PBEsol+U single point, 12 runs (22 atoms, spin-polarised): from 12 s (12 k-points, light settings) to 49 s (32 k-points) on 4 vCPUs (Intel Xeon), summing to 5.5 min.", "PBEsol+U single point (22 atoms, 225 k-points, spin-polarised): 50 s on 16 vCPUs (Intel Xeon).", "PBEsol+U search for the lowest filling of the orbitals, 2 runs (22 atoms, 9 k-points, spin-polarised, light settings): 9 s each on 4 vCPUs (Intel Xeon).", "PBEsol+U relaxation (22 atoms, 96 k-points, spin-polarised, 9 steps): 58 s on 16 vCPUs (Intel Xeon).", "PBEsol+U single point with band energies (22 atoms, 225 k-points, bands at 163 k-points, spin-polarised): 91 s on 16 vCPUs (Intel Xeon).", "Together these used 2.6 vCPU-hours."]}}